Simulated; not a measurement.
{"formula": "ScPdAu6", "space_group": "C2/m", "property": "plasma frequency and Fermi velocity", "method": {"name": "r²SCAN", "program": "The DFT code and BoltzTraP2 26.3.1", "known_error": "In our tests on 28 metals, its plasma frequencies missed the measured ones by 13% in the median and were mostly too high, most of all in the magnets Fe and FeSn, at 1.7 and 2.6 times the measured."}, "notes": ["BoltzTraP2 interpolated the bands from 1130 irreducible k-points. The sums over the Fermi surface are at 300 K, without spin–orbit coupling. The plasma frequency is Drude's, unscreened. All electrons are taken to have one mean free path λ, which isn't calculated. Correlations that make electrons heavier are left out."], "structure": {"cell": {"a": 9.113, "b": 4.123, "c": 8.331, "beta": 117.48}, "sites": [["Sc", "2a", 0, 0, 0], ["Pd", "2c", 0, 0, 0.5], ["Au", "4i", 0.2467, 0, 0.3754], ["Au", "4i", 0.2498, 0, 0.8723], ["Au", "4i", 0.4987, 0, 0.2503]], "relaxed_in": "r²SCAN", "starting_structure": "a calculated one from the Alexandria database"}, "values": {"plasma_frequency_eV": 4.86, "rms_fermi_velocity_1e5_m_per_s": 6.46, "resistivity_times_mean_free_path_1e-16_ohm_m2": 14.3, "lowest_plasma_frequency_eV": 4.48, "highest_plasma_frequency_eV": 5.1, "resistivity_times_mean_free_path_along_best_axis_1e-16_ohm_m2": 13.1, "resistivity_times_mean_free_path_along_worst_axis_1e-16_ohm_m2": 16.7}, "ground_state": {"method": "r²SCAN", "program": "dft", "energy_above_hull_meV_per_atom": 30, "magnetic_order": "none"}, "notes_on_the_results": {"notes": ["The plasma frequency is 5.10 eV at 2° from a, 4.97 along b and 4.48 at 2° from the normal to the ab plane, with a root mean square of 4.86. On their own k-mesh, these sums have 0.37 states per eV and atom at the Fermi level.", "The resistivity times λ is 13.1 × 10⁻¹⁶ Ω m² at 6° from a, 13.6 along b and 16.7 at 6° from the normal to the ab plane, with a harmonic mean of 14.3."]}, "run_times": {"this_property": ["r²SCAN single point with band energies, 5 runs (8 atoms, 375 k-points): from 15 s (bands at 148 k-points) to 24 s (bands at 1,130 k-points) on 16 vCPUs (AMD EPYC), summing to 93 s.", "BoltzTraP2, band interpolation and Boltzmann transport, 3 runs (8 atoms, 5 bands): from 7 s (148 irreducible k-points) to 10 s (1,130 irreducible k-points) on 4 vCPUs (Intel Xeon), summing to 24 s.", "Together these used 26 vCPU-minutes."]}}